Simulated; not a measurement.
{"step": "CH3N(CH3)CH2CH2NCH3* → CH3N(CH3)CH2CH2NCH2* + H*", "face": "CoSi₂(111)", "about": "Part of a network of reactions for the thermal atomic layer deposition of CoSi2 on itself. The slab was cut from the crystal at rev-vdW-DF2's lattice (a = 5.349 Å), and is 10.7 Å thick, with its lowest 50% of atoms held and Si outermost. In rev-vdW-DF2 it had the lowest surface energy of 18 endings of 9 low-index faces that aren't polar, each in its smallest cell, at chemical potentials midway between those of the film's equilibria with its two neighbouring solids. In rev-vdW-DF2's tests of this slab with Cl, CO and an adatom, a finer k-mesh than the energies' moved an energy of adsorption by up to 0.02 eV (1.6%), a wider cell (where the site was the same) by 0.01 eV (1.2%), and more held layers by 0.09 eV (7.5%), where the percentages are of those energies' mean size.", "method": "Plane-wave PAW DFT in our DFT code. rev-vdW-DF2 made the structures and vibrations, from starts that learned potentials proposed, and r²SCAN+rVV10, optB88-vdW and RPBE are single points on those structures. optB88-vdW is close kin to rev-vdW-DF2, so their agreement shows little, and RPBE has no dispersion, so it binds large fragments too weakly. A star marks what is adsorbed. Each fragment is alone in its cell on a clean face, where a film that grows is crowded and rough. Energies are electronic, with no zero-point energy unless they say so. The slab is Co36Si72, with its lowest 54 atoms held, in a cell of 1.12 nm² by 27.5 Å, with a dipole correction. Its k-mesh is 2×2 shifted for structures and 3×3 shifted for energies, which are extrapolated from a Gaussian smearing of 0.2 eV. Each energy had a search for lower electronic states. rev-vdW-DF2's also tested for a magnet, and the other methods have spin only where it found one. Wavenumbers are with the slab held still, so by the reduced mass the stretch of a bond to one of its atoms is too low, by up to about half where that atom is much the lighter. Reactants and products are each at their lowest found, and apart, from runs that aren't among those timed here. Atoms count as bonded within 1.22 times the sum of their covalent radii plus 0.1 Å, and hollows of different stacking aren't told apart.", "search": "The learned potential PET-MAD began 18 scans and 40 guesses with the bonds half made, and refined the lowest, which it also tried at 24 other places. Another learned potential climbed from 32 copies of the lowest tops. DFT tried 3 of the lowest paths, and a lower one may exist. Moves between sites and conformers are taken to be faster than the step. One calculator jumped between all these structures, which is the likely cause of any warning on its trajectory's energy.", "known_errors": ["Against 15 barriers of small molecules on Ru, Rh, Ir and NiAl, derived from measurements (three are those of functionals that match molecular beams, one of them RPBE), the mean absolute error was 0.41 eV (46% of the mean size) in rev-vdW-DF2, 0.50 (55%) in r²SCAN+rVV10, 0.35 (39%) in optB88-vdW and 0.16 (18%) in RPBE. On average rev-vdW-DF2 put the 7 from the gas 0.56 eV (77%) too low, the 5 splittings on the surface 0.29 eV (31%) too low and the 3 recombinations 0.28 eV (22%) too high. In rev-vdW-DF2, 29 differences between them of over 0.2 eV (0.87 on average) were 58% off, and 86% had the right sign. So rev-vdW-DF2 missed our pass mark (0.2 eV and 25%, with differences under 50% off and 85% right in sign). RPBE met it. Trends between faces are barely tested. No measured case had a halogen, a precursor or a large ligand, or was on Mo or a silicide.", "A random 162 steps were searched again on PET-MAD alone, about three times as hard and from another seed. In rev-vdW-DF2 its top was over 0.1 eV lower (about 14% of a typical barrier) in 24, and that much higher in 11. Only 10 of the lower ones were converged saddles that lead to the products, and those were at most 0.5 eV lower.", "As a test of the program alone, VASP made r²SCAN+rVV10 single points on the same structures for 1099 steps of smaller fragments without spin. Its barriers differed from our DFT code's by a mean 0.004 eV (0.6% of their mean size), and by at most 0.03."], "outcome": "The top is a saddle that was converged on DFT's forces, with a negative curvature along its mode. DFT relaxations from its two sides gave the structures before and after it. Those could stop at 0.05 eV/Å, so either may be a shelf and no true minimum.", "top_above_the_reactants_eV": {"rev-vdW-DF2": 1.29, "r²SCAN+rVV10": 1.34, "optB88-vdW": 1.32, "RPBE": 1.28, "range": "0.06 eV, 5% of their mean size (0.05 eV without RPBE)"}, "reaction_energy_eV": {"rev-vdW-DF2": 0.39, "r²SCAN+rVV10": 0.35, "optB88-vdW": 0.43, "RPBE": 0.43, "range": "0.08 eV, 20% of their mean size (0.08 eV without RPBE)", "signs": "agree"}, "rates": {"about": "By transition-state theory, at kT/h over the highest in free energy of the top and the two sides, with no tunnelling, diffusion or count of equivalent paths. Where two fragments meet, a constant is per site, and is to be multiplied by both coverages. The adsorbate's atoms vibrate harmonically on a rigid slab, with imaginary modes and those under 50 cm⁻¹ raised to that, which understates the entropy of what is loosely bound.", "°C": [200, 300, 400], "forward": {"rev-vdW-DF2_zero_point_change_to_the_top_eV": -0.21, "rev-vdW-DF2_prefactor_over_the_top_at_300_°C_per_s": "1.2e+13", "log10_rate_constant_per_s": {"rev-vdW-DF2": [1.4, 3.5, 5.0], "r²SCAN+rVV10": [0.9, 3.1, 4.6], "optB88-vdW": [1.1, 3.3, 4.8], "RPBE": [1.5, 3.6, 5.1], "range": [0.6, 0.5, 0.5], "range_without_RPBE": [0.5, 0.4, 0.4]}}, "backward": {"rev-vdW-DF2_zero_point_change_to_the_top_eV": -0.06, "rev-vdW-DF2_prefactor_over_the_top_at_300_°C_per_s": "4.2e+13", "log10_rate_constant_per_s": {"rev-vdW-DF2": [4.6, 6.3, 7.4], "r²SCAN+rVV10": [3.6, 5.5, 6.7], "optB88-vdW": [4.7, 6.3, 7.5], "RPBE": [5.1, 6.7, 7.8], "range": [1.5, 1.2, 1.1], "range_without_RPBE": [1.1, 0.8, 0.8]}}}, "in_rev-vdW-DF2": {"apart": {"CH3N(CH3)CH2CH2NCH3*": "N to 1 Co and 1 Si; N to 1 Si", "CH3N(CH3)CH2CH2NCH2*": "C to 1 Si; N to 1 Co and 1 Si; N to 1 Si", "H*": "H to 1 Co and 1 Si"}, "along_the_path": {"before": {"eV_against_the_top_on_the_structures_mesh": -1.16, "parting_C1–H2_Å": 1.11, "bonded": "N to 1 Si (×2)"}, "top": {"eV_against_the_top_on_the_structures_mesh": 0.0, "parting_C1–H2_Å": 1.75, "bonded": "H to 1 Co; N to 1 Si (×2)"}, "after": {"eV_against_the_top_on_the_structures_mesh": -0.44, "parting_C1–H2_Å": 3.2, "bonded": "H to 1 Co and 1 Si; N to 1 Si (×2)"}}, "at_the_top": {"bonds_to_the_slab_Å": {"H2–Co(s)": [1.62], "N5–Si(s)": [1.86], "N12–Si(s)": [2.13]}, "own_bonds_Å": {"C1–N5": 1.34, "N5–C6": 1.46, "C6–C9": 1.54, "C9–N12": 1.5, "N12–C13": 1.49, "N12–C17": 1.48}, "bader_charge_e": -0.63, "bader_charges_e": {"C1": 0.47, "N5": -1.38, "C6": 0.34, "C9": 0.27, "N12": -1.07, "C13": 0.27, "C17": 0.28}, "work_function_eV": {"clean": 5.15, "with_it": 3.42}, "d_band_centre_of_the_bonded_atoms_when_clean_eV": -1.26, "largest_move_of_a_slab_atom_Å": 0.13, "wavenumbers_cm-1": "665i 78 87 101 130 164 187 215 240 259 282 293 297 374 425 452 472 529 635 755 763 846 920 964 970 1003 1010 1022 1075 1133 1146 1166 1214 1273 1293 1299 1337 1363 1383 1401 1405 1411 1415 1429 1433 1440 1458 1477 2906 2921 2921 2928 2952 2976 2978 2998 3013 3039 3042 3077", "structure_Å": "C1 0.00 0.00 2.15; H2 1.32 -0.06 0.99; H3 -0.34 0.99 1.84; H4 0.67 -0.04 3.02; N5 -0.77 -1.05 1.85; C6 -0.70 -2.27 2.65; H7 -1.08 -2.03 3.66; H8 -1.40 -2.98 2.19; C9 0.71 -2.88 2.77; H10 1.45 -2.25 2.26; H11 0.99 -2.94 3.84; N12 0.88 -4.26 2.22; C13 2.21 -4.76 2.67; H14 2.98 -4.03 2.38; H15 2.41 -5.72 2.18; H16 2.19 -4.89 3.76; C17 -0.16 -5.19 2.72; H18 -0.24 -5.10 3.82; H19 0.13 -6.21 2.45; H20 -1.13 -4.98 2.25; Co(s) 0.95 0.15 -0.57; Si(s) -1.05 -1.05 0.01; Si(s) 0.91 -4.25 0.08"}}, "run_times": ["a search for a fragment's poses with the learned potential PET-MAD (128 atoms): 1,465 s on 16 vCPUs (Intel Xeon).", "a search for a step's saddles with the learned potential PET-MAD (128 atoms): 1,699 s on 16 vCPUs (Intel Xeon).", "rev-vdW-DF2 search for a saddle and its ends in our DFT code, with the learned potential PET-MAD choosing the steps, 2 runs (128 atoms): 498 to 2,391 s each on 16 vCPUs (AMD EPYC).", "rev-vdW-DF2 relaxation of a slab in our DFT code (108 atoms): 32 s on 16 vCPUs (AMD EPYC).", "rev-vdW-DF2 single point on a slab in our DFT code, with a search for lower electronic states, 3 runs (108 to 128 atoms): 19 to 1,162 s each on 16 vCPUs (AMD EPYC, Intel Xeon).", "r²SCAN+rVV10 single point on a slab in our DFT code, with a search for lower electronic states, 2 runs (108 to 128 atoms): 115 to 154 s each on 16 vCPUs (AMD EPYC).", "optB88-vdW single point on a slab in our DFT code, with a search for lower electronic states, 2 runs (108 to 128 atoms): 45 to 56 s each on 16 vCPUs (AMD EPYC).", "RPBE single point on a slab in our DFT code, with a search for lower electronic states, 2 runs (108 to 128 atoms): 34 to 52 s each on 16 vCPUs (AMD EPYC).", "searches for saddles and their ends with a learned potential, and not DFT (128 atoms): 21 s on one shared H100.", "rev-vdW-DF2 force constants of an adsorbate by finite differences in our DFT code, 4 runs (128 atoms): 434 to 672 s each on 16 vCPUs (AMD EPYC)."]}